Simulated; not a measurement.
{"formula": "Hf2FePtBi2", "space_group": "I-42d", "property": "phonon spectrum", "method": {"name": "harmonic phonons by finite displacements in r²SCAN", "program": "The DFT code for the forces and phonopy 4.13 for the interpolation, with our own scripts for the force constants and sums", "known_error": "In our tests of r²SCAN on insulators without moments, the highest optical frequency at Γ, without any longitudinal shift, was typically 1.3% from the measured one (91 crystals) and the entropy at 298 K 1.2% (62), with nine in ten within about 6 and 4%, but one soft polar mode was 30% too low."}, "notes": ["The force constants are from frozen waves at 4 distinct wavevectors, on a superlattice that is at least 12 Å across.", "The LO–TO splitting is from Born charges and ε∞ found by perturbation theory with r²SCAN.", "The optical frequencies at Γ are without the shift of the longitudinal modes.", "The sums over the modes are given whether or not the crystal survives to each temperature, and leave out anharmonicity and thermal expansion.", "An instability between the calculated wavevectors could be missed, as could a weak one to a uniform strain.", "The Debye temperature is that of a Debye spectrum with the same mean frequency, and can lie far from the usual one, which rests on the sound waves.", "The dispersion's lines are in the reciprocal axes of the conventional cell, and run from Γ up to the wave that doubles the primitive cell. A point with * is interpolated, which is least sure for the lowest branches, and can make a real mode imaginary. At ζ = 0 the longitudinal modes have their shift for that direction.", "Wavevectors q are in the reciprocal axes of the conventional cell.", "The vibrations are calculated without spin–orbit coupling, which can shift them with such heavy atoms.", "The remaining notes are on the crystal's structure and ground state.", "r²SCAN puts the magnetic metals Cr, Fe and Co too low in energy beside many of their compounds, so one that has been made can seem unstable, most of all where that element is among its competing phases.", "Without spin–orbit coupling, the gap in r²SCAN of a compound of Pb, Bi or Po can be far wider than the real one, as it is in PbTe and Bi₂Te₃."], "structure": {"cell": {"a": 6.345, "c": 12.552}, "sites": [["Hf", "8d", 0.2452, 0.25, 0.125], ["Fe", "4a", 0, 0, 0], ["Pt", "4b", 0, 0, 0.5], ["Bi", "8d", 0.773, 0.25, 0.125]], "relaxed_in": "r²SCAN", "starting_structure": "a calculated one from the Open Quantum Materials Database"}, "values": {"has_imaginary_modes": false, "highest_frequency_cm-1": 272, "optical_frequencies_at_gamma_cm-1": [72, 75, 76, 76, 79, 80, 83, 102, 102, 112, 113, 116, 116, 122, 122, 139, 140, 140, 148, 148, 158, 164, 164, 165, 166, 170, 172, 218, 219, 219, 239, 239, 249], "highest_longitudinal_frequency_at_gamma_cm-1": 268, "frequencies_at_zone_boundary_cm-1": {"q = (0, 0, 1)": [44, 44, 51, 51, 76, 76, 77, 77, 79, 79, 98, 98, 113, 113, 115, 115, 127, 127, 131, 131, 140, 140, 158, 158, 164, 164, 168, 168, 169, 169, 212, 212, 252, 252, 256, 256], "q = (1/2, 0, 1/2)": [50, 58, 61, 64, 72, 78, 84, 88, 92, 94, 100, 104, 107, 112, 114, 120, 123, 128, 133, 134, 138, 146, 147, 148, 158, 158, 164, 165, 169, 169, 218, 219, 226, 237, 247, 272], "q = (1/2, 1/2, 0)": [63, 63, 76, 76, 78, 78, 81, 81, 108, 108, 111, 111, 112, 112, 116, 116, 128, 128, 132, 132, 139, 139, 147, 147, 149, 149, 158, 158, 167, 167, 217, 217, 240, 240, 247, 247]}, "dispersion_cm-1": {"(ζ, 0, 0)": {"ζ = 0": [0, 0, 0, 72, 75, 76, 76, 79, 80, 83, 102, 102, 113, 113, 116, 117, 122, 124, 139, 140, 140, 148, 150, 158, 164, 165, 165, 166, 170, 172, 218, 219, 225, 239, 249, 268], "ζ = 1/2*": [45, 49, 67, 67, 77, 77, 79, 82, 95, 97, 107, 107, 111, 112, 113, 115, 125, 127, 130, 135, 138, 144, 146, 147, 158, 159, 162, 167, 169, 171, 214, 220, 230, 241, 244, 271], "ζ = 1": [44, 44, 51, 51, 76, 76, 77, 77, 79, 79, 98, 98, 113, 113, 115, 115, 127, 127, 131, 131, 140, 140, 158, 158, 164, 164, 168, 168, 169, 169, 212, 212, 252, 252, 256, 256]}, "(ζ, ζ, 0)": {"ζ = 0": [0, 0, 0, 72, 75, 76, 76, 79, 80, 83, 102, 102, 113, 113, 116, 117, 122, 124, 139, 140, 140, 148, 150, 158, 164, 165, 165, 166, 170, 172, 218, 219, 225, 239, 249, 268], "ζ = 1/4*": [36, 40, 68, 74, 79, 82, 83, 85, 87, 90, 95, 100, 111, 112, 114, 122, 123, 131, 135, 139, 140, 147, 148, 150, 158, 159, 160, 162, 169, 171, 214, 220, 235, 237, 248, 261], "ζ = 1/2": [63, 63, 76, 76, 78, 78, 81, 81, 108, 108, 111, 111, 112, 112, 116, 116, 128, 128, 132, 132, 139, 139, 147, 147, 149, 149, 158, 158, 167, 167, 217, 217, 240, 240, 247, 247]}, "(0, 0, ζ)": {"ζ = 0": [0, 0, 0, 72, 76, 76, 78, 79, 80, 83, 102, 102, 113, 115, 116, 116, 122, 122, 140, 140, 140, 148, 148, 158, 164, 164, 166, 166, 170, 172, 219, 219, 239, 239, 249, 253], "ζ = 1/2*": [27, 27, 54, 65, 65, 75, 78, 79, 79, 89, 89, 91, 112, 113, 113, 118, 130, 130, 133, 138, 138, 147, 156, 156, 165, 165, 165, 167, 168, 170, 214, 214, 247, 247, 252, 255], "ζ = 1": [44, 44, 51, 51, 76, 76, 77, 77, 79, 79, 98, 98, 113, 113, 115, 115, 127, 127, 131, 131, 140, 140, 158, 158, 164, 164, 168, 168, 169, 169, 212, 212, 252, 252, 256, 256]}}, "density_of_states": {"bin_width_cm-1": 20, "percent_of_modes": [0, 1, 4, 12, 12, 13, 15, 13, 12, 0, 5, 4, 5, 2]}, "mean_frequency_cm-1": 136, "mean_frequency_by_element_cm-1": {"Hf": 122, "Fe": 224, "Pt": 120, "Bi": 114}, "debye_temperature_of_the_mean_frequency_K": 261, "widest_gap_cm-1": 40, "branch_groups": [{"branches": 30, "range_cm-1": [0, 172], "kinetic_energy_percent": {"Hf": 39, "Bi": 39, "Pt": 20}}, {"branches": 6, "range_cm-1": [212, 272], "kinetic_energy_percent": {"Fe": 91}}], "zero_point_energy_meV_per_atom": 25.3, "vibrational_free_energy_meV_per_atom": {"50 K": 25, "100 K": 20, "200 K": -4, "298 K": -38, "600 K": -187, "1000 K": -445}, "vibrational_entropy_J_per_K_mol_atoms": {"50 K": 4.8, "100 K": 14.5, "200 K": 28.9, "298 K": 38.3, "600 K": 55.3, "1000 K": 68.0}, "isochoric_heat_capacity_J_per_K_mol_atoms": {"50 K": 9.6, "100 K": 18.1, "200 K": 22.8, "298 K": 23.9, "600 K": 24.7, "1000 K": 24.9}, "isochoric_specific_heat_at_298_K_J_per_g_K": 0.14, "mean_on_site_force_constant_N_per_m": {"Hf": 171, "Fe": 172, "Pt": 182, "Bi": 180}, "rms_displacement_along_one_axis_at_298_K_Å": {"Hf": 0.068, "Fe": 0.068, "Pt": 0.067, "Bi": 0.068}, "rms_displacement_along_one_axis_at_0_K_Å": {"Hf": 0.03, "Fe": 0.039, "Pt": 0.029, "Bi": 0.029}, "rms_displacement_by_axis_at_298_K_Å": {"Hf": {"c": 0.068, "perpendicular to c": 0.068}, "Fe": {"c": 0.067, "perpendicular to c": 0.069}, "Pt": {"c": 0.068, "perpendicular to c": 0.066}, "Bi": {"c": 0.068, "perpendicular to c": 0.068}}}, "ground_state": {"method": "r²SCAN", "program": "dft", "energy_above_hull_meV_per_atom": 111, "magnetic_order": "none"}, "notes_on_the_results": {"notes": ["The zone's boundary is listed only where a wave doubles the cell. The softest mode there has 43% of its kinetic energy on Bi, 37% on Hf and 15% on Pt, and moves the atoms mostly perpendicular to c."]}, "run_times": {"this_property": ["r²SCAN single point (12 atoms, 256 k-points): 61 s on 4 vCPUs (Intel Xeon).", "r²SCAN single point, 47 runs: from 30 s (12 atoms, 256 k-points) to 7.5 min (24 atoms, 128 k-points) on 16 vCPUs, summing to 2.2 h.", "r²SCAN DFPT permittivity and Born charges with their ground state (12 atoms, 147 k-points, further k-points of its own for the field's response): 2.6 min on 16 vCPUs (Intel Xeon).", "phonopy, phonon spectrum and thermal properties from given force constants (12 atoms): 3 s on 4 vCPUs (AMD EPYC).", "phonopy, phonon density of states from given force constants (12 atoms): 3 s on 4 vCPUs (AMD EPYC).", "phonopy, phonon dispersion from given force constants (12 atoms): 2 s on 4 vCPUs (AMD EPYC).", "Together these used 36 vCPU-hours."]}}